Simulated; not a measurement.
{"film": "amorphous In–Ga oxide (In:Ga = 2:1)", "defect": "one added F", "series": "Added F atoms in amorphous In–Ga oxide (In:Ga = 2:1), from site to site", "method": "Plane-wave PAW DFT in our DFT code, at the one k-point (¼, ¼, ¼) and at the film's own fixed lattice. r²SCAN found the structures, with the middle of a smooth cutoff at 330 eV in the searches and then at 540 eV. HSE06, DD-PBE0 and HISS are single points at those structures, at 510 eV. DD-PBE0 has 1/ε∞ = 0.259 of exact exchange, by the film's calculated ε∞, and HISS is a double range-separated hybrid. An even number of electrons was relaxed without spin, and then tested for a lower magnetic state in r²SCAN, but not in the hybrids. \"HSE06, relaxed\" is no single point, but has each structure converged again in HSE06. At each charge DFT relaxed starting structures about the site. Where a first round of those gave a form of the wanted sort, with an even number of electrons, a learned potential proposed more. The lowest form of that sort was taken, which needn't be the lowest in the cell. Where hops were searched, it then settled, step by step, into any lower minimum that it reaches with its charge kept, either over less than 0.2 eV or, if that minimum is no hop away, by a way no higher than its lowest hop. The film wasn't annealed about it. Only the ion F⁻ was searched, between the film's atoms or in the place of an O that it pushes out. The first starts lay within about 3.5 Å of the chosen O, and were followed wherever they relaxed to. A formation energy has the Fermi level at the same method's conduction edge, counts F from ½F₂ at rest, and has Kumagai and Oba's correction for a charge's images. The edges are from a 2×2×2 mesh through Γ. Electrons that spread over more than a quarter of the atoms are the band's, and give no value. Atoms' charges and spins, lengths and harmonic wavenumbers are r²SCAN's, the last with all but the defect's own atoms held. A free energy adds the ideal gases, those atoms' modes and an O₂'s spin states, less the chosen O's three modes for each O of the film that those atoms include or replace, and no other change in the film's vibrations or edges. To see whether the glass itself had relaxed, each of r²SCAN's forms was undone and relaxed, which can miss a gain. A form one hop away wasn't, and may include one. It's the end of a hop that was recorded, and others may end lower. In, Ga and Zn count as bonded to O, F or N within 2.65, 2.35 and 2.5 Å, and to Cl within 0.35 more. Two anions are bonded within 2.1 Å, or 2.3 with Cl. A metal's count of O leaves out an added O₂. Its bond to O is broken or made if it passes that length by 0.15 Å on both sides. Coordinates are in Å from the middle of the defect's anions, or from the O that has most of a lone hole, as are a form's distances to the chosen site and to other forms. The film's change leaves out any atom that is added or taken out, with its bonds.", "film's_making": "The film is modelled by 8 cubic, periodic and stoichiometric cells of 180 atoms, with no surface and no hydrogen of their own. A learned potential cooled each from a melt, at 10 K/ps from 1,900 to 700 K, at no pressure. r²SCAN relaxed the cells to zero pressure, though a cube keeps a shear stress of about 1 GPa, and aged them: it put a vacancy (neutral, and +2) or a proton at each O, or a hydride beside each metal atom, relaxed, undid that and relaxed again, and kept any form that was over 0.04 eV lower with no O–O or metal–metal bond. A wider search can still find lower ones. A sputtered or ALD film isn't made so, and its structure may differ.", "known_errors": "At 30 sites of ten such defects in three compositions, r²SCAN's search was repeated with up to twice the starts and other random shakes. Of their 55 forms, 51 kept their energy within 0.05 eV. The other four differed by 0.3 to 0.5 eV (20 to 35% of r²SCAN's mean gap), two each way, so a search can miss a lower form. In cells four times as large, relaxed again in r²SCAN at the lower cutoff and with no new search, 55 formation energies moved by 0.13 eV, and 39 levels by 0.12 (root mean squares; both about 9% of that gap). Those of charged added O, of two holes and of two trapped electrons moved by up to 0.5. At the same structures, 16 r²SCAN levels differed in VASP by 0.04 eV, and 47 formation energies by 0.08 (root mean squares; 3 and 6% of that gap).", "lab_check": "No energy or level of this defect in an amorphous film was compared with a measurement, so those and their trends with composition are unchecked. In crystals, the enthalpies of making ZnF₂ and GaF₃ from their metals' oxides and F₂, with O₂ given off, were compared with measured ones, at 298 K and with r²SCAN's harmonic modes. HSE06's were 2.5% off (0.05 eV for each F; a root mean square), within our bar of 0.2 eV, r²SCAN's and DD-PBE0's 3%, and HISS's 6%. HSE06's gap of amorphous InGaZnO₄ is 21% under measured ones, and DD-PBE0's and HISS's are 8 to 9% over.", "cell": {"atoms": "In48 Ga24 O108", "side_Å": 13.15, "film's_density_g/cm³": 6.44}, "site": "cell 2, site 149, an O that was chosen at random, apart from its cell's others", "cell's_gap_eV": {"r²SCAN": 1.54, "HSE06": 2.53, "DD-PBE0": 3.31, "HISS": 3.49, "HSE06, relaxed": 2.58}, "calculated_static_permittivity_in_the_correction": 14.8, "charges": [{"charge": "−1", "starting_structures": "45", "it_is": "a fluoride ion", "its_anions": [{"atom": "F", "its_metals_(and_how_many_O_each_has)": "In at 2.12 Å (5 O), In at 2.29 Å (5 O), In at 2.38 Å (6 O)", "Bader_charge_e": -0.81}], "from_the_chosen_site_Å": 2.98, "film's_change": {"furthest_move": "O by 1.57 Å", "move_over_0.5_Å": "2 O and 1 In", "bonds_broken": "5 In–O", "bonds_made": "5 In–O"}, "atoms_within_3.5_Å_xyz": "F 0.00 0.00 0.00; In 2.04 0.58 0.01; In 0.10 0.39 -2.26; In -2.28 0.66 -0.05; O -1.66 -0.78 -1.84; O -1.56 1.04 1.82; O 1.84 -0.81 -1.86; O -1.27 2.00 -1.48; O 1.27 2.37 1.07; O 2.02 -0.15 2.08; O 1.48 1.91 -1.61; In 0.33 1.21 2.63; O 1.77 -2.33 0.48; O -1.33 -2.39 1.18; In 0.54 -2.60 2.12; In -2.15 -2.54 -0.92", "its_own_atoms'_wavenumbers_cm⁻¹": [399, 290, 225], "formation_energy_eV": {"r²SCAN": -2.89, "HSE06": -2.77, "DD-PBE0": -3.14, "HISS": -3.49, "HSE06, relaxed": -2.8}, "of_which_the_images'_correction_in_r²SCAN_eV": 0.05, "to_add_for_a_free_energy_eV": {"against": "1 bar of F₂", "100 °C": 0.33}}], "note_on_the_runs": "A run of rough relaxations has up to four, with the time of all and the steps of the longest.", "run_times": ["rough r²SCAN relaxations of a search, in our DFT code, 13 runs (180 to 181 atoms): 89 to 1,059 s each on 4 vCPUs (AMD EPYC, Intel Xeon).", "relaxations with a learned potential, and not DFT (181 atoms): 8 s on one shared H100.", "r²SCAN relaxation and single point, in our DFT code, 3 runs (180 to 181 atoms): 232 to 346 s each on 8 vCPUs (AMD EPYC, Intel Xeon).", "single points in HSE06, DD-PBE0, HISS, with the search for lower states, in our DFT code (181 atoms): 58 s on one H100.", "HSE06 relaxation and single point, in our DFT code (181 atoms): 37 s on one H100.", "r²SCAN force constants by finite differences, in our DFT code, 2 runs (180 to 181 atoms): 311 to 437 s each on 8 vCPUs (Intel Xeon).", "the molecule F₂ in each method, with its modes, in our DFT code (2 atoms): 170 s on 8 vCPUs (AMD EPYC).", "rough r²SCAN relaxations of a search, in our DFT code (180 atoms): 46 s on 8 vCPUs (AMD EPYC).", "single points in HSE06, DD-PBE0, HISS, with the search for lower states, in our DFT code (180 atoms): 37 s on one H200.", "HSE06 relaxation and single point, in our DFT code (180 atoms): 24 s on one H200.", "single points in r²SCAN, HSE06, DD-PBE0, HISS, with the search for lower states, in our DFT code (180 atoms): 130 s on one H200.", "single points in HSE06, with the search for lower states, in our DFT code (180 atoms): 37 s on one H200."]}